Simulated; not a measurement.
{"formula": "YFeCo", "space_group": "Imma", "property": "Bader charges", "method": {"name": "r²SCAN, with Bader's analysis of the density", "program": "our DFT code", "known_error": "In our tests on over 100 crystals, our DFT code's and VASP's mean charges of an element differed by 0.01 e in the median, and by about 0.3 e at most, in perchlorates, where our DFT code's match a calculation with all the electrons."}, "notes": ["A Bader charge is not an oxidation state: in a salt it's usually smaller, and in an alloy it also counts how the atoms share the space.", "Our own script averages the atoms' charges, and gives any maximum of the density on a bond between two like atoms of a non-metal or metalloid to those atoms.", "Electrons between the atoms, as in an electride, count as an atom's unless the density has a maximum there.", "The remaining notes are on the crystal's structure and ground state.", "r²SCAN puts the magnetic metals Cr, Fe and Co too low in energy beside many of their compounds, so one that has been made can seem unstable, most of all where that element is among its competing phases.", "r²SCAN can give a metal moments that are too large, or that the real one lacks, and can choose the wrong order."], "values": {"mean_charges_e": {"Y": 1.43, "Fe": -0.54, "Co": -0.89}, "mean_basin_volumes_Å3": {"Y": 14.9, "Fe": 16.4, "Co": 17.1}}, "structure": {"cell": {"a": 5.228, "b": 5.254, "c": 7.041}, "sites": [["Y", "4e", 0, 0.25, 0.6293], ["Fe", "4c", 0.25, 0.25, 0.25], ["Co", "4a", 0, 0, 0]], "relaxed_in": "r²SCAN", "starting_structure": "a calculated one from the Materials Project"}, "ground_state": {"method": "r²SCAN", "program": "our DFT code", "energy_above_hull_meV_per_atom": 72, "magnetic_order": "ferromagnetic"}, "run_times": {"this_property": ["Our DFT code, r²SCAN single point with Bader charges (6 atoms, 10×10×10 k-mesh, spin-polarised): 32 s on 16 vCPUs (Intel Xeon)."]}}